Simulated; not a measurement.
{"film": "amorphous AlN", "gas": "H₂O", "bond": "Al–N", "reaction": "Al–N + H₂O → Al–OH + H–N", "method": "Plane-wave PAW DFT in VASP 6.6.1, at Γ, in fixed periodic cells with one molecule and no spin. The learned potential PET-MAD, with D3(BJ), proposed paths from each bond's roomiest sides, chose the bonds that DFT repeats, and chose the optimiser's steps. r²SCAN+rVV10 converged every minimum and saddle on its own forces at 400 eV, and relaxed down both sides of each saddle. Vibrations, and the energies that an outcome or a doubt quotes, are also at those settings. The other energies are single points at those structures, at 600 eV and with harder PAW datasets for most non-metals, in r²SCAN+rVV10, r²SCAN, rev-vdW-DF2 and PBE0-D3(BJ), of which the last three may prefer other structures. The top and the products were also tried as a triplet and with opposed spins, in r²SCAN+rVV10.", "cells": "The film is modelled by 6 periodic cells, with no surface, which were chosen from 12 for a low energy and a wide gap. First the learned potential PET-MAD-S 1.6 quenched them from the melt at a median of about 100 K/ps, with springs to keep hot anions from pairing. r²SCAN, in an earlier build of our DFT code, then aged each by keeping whichever of over 100 local disturbances lowered it, and r²SCAN+rVV10 relaxed it to zero stress. This record uses 3 of them, with their atoms relaxed again in VASP.", "atoms_in_a_cell": {"Al": 54, "N": 54}, "check_against_measurements": "These reactions missed our check against the literature, which is thin, and covers only H₂O and H₂ at Si–O, Ge–O, Si–Si and Si–N. With zero-point energies, r²SCAN+rVV10's lowest energies of reaction were 0.5 to 1.6 eV under four measured enthalpies, in silica, a sodium silicate and amorphous silicon, with one sign right. That mean error of 1.1 eV, or 530% of their size, misses both our first mark of 35% and the looser 0.3 eV that replaced it. Looking afterwards, we found each measured value between our lowest and typical ones, so these quickly made cells' most strained bonds are probably weaker than those that such measurements see. Only two of three measured orders were right, as H₂ came out harder to free from silicon than from its nitride. Two barriers met their mark of 25% on average, which says little: H₂'s release from silicon was 36% too high, and SiO₂'s typical barrier for H₂O matched a value that a model only extrapolates from the growth of cracks.", "known_errors": "In 14 such reactions of small molecules, all four functionals put the top too low against CCSD(T), by 0.16 to 0.23 eV on average (12 to 18%). So their agreement doesn't bound the error, and a rate may be 10³ to 10⁴ times too high at 25 °C, though tunnelling would raise the true one. Their energies of reaction were 0.03 to 0.05 eV off (4 to 8%). At 26 bonds in films, none of them a sulphide or selenide, our second DFT code agreed in r²SCAN+rVV10 to about 0.01 eV (1 to 2%). So did a 2×2×2 mesh, but for In₂O₃ and silicon's Si–Si, where it was 0.05 to 0.08 eV higher (3 to 13%). The search can miss the molecule's lowest pose near a bond, which leaves a barrier too low. The rest is by the learned potential. In a cell twice as wide, tops moved by 0.05 eV on average (3%) and products by 0.08 eV (13%), mostly down. The choice of random bonds leaves a typical value unsure by about 0.2 eV (11% of a top, and 27% of an energy of reaction), and a lowest value depends on these cells' few most strained bonds. The search is less sure in a film with a metal. In three of six such cases, twice the effort found a top or products 0.3 to 0.4 eV lower (about half the lowest values' mean size). It moved medians by up to 0.4 eV (45% of their mean size) for H₂O, and by up to 1.9 eV (160%) for HBr in Al₂O₃, so a large molecule's typical values in a dense film mean little.", "definitions": "The molecule H–Y splits across one of the film's bonds M–X, to give M–Y and X–H. Here M is Al, X is N, and Y is the molecule's O. At a metal, Y usually ends among several cations, of which M is only one and needn't be the nearest, so a film's different bonds can give much the same products. Energies over the free gas include the strain of making room in a cell of fixed volume, which a surface would spare, and which can outweigh the bonds' own energies in a dense film or for a large molecule. The molecule reacts alone, inside the film. A second molecule, a surface, a charge or a radical can lower the barrier greatly. Other reactions, as where H goes to an atom that isn't bonded to M, weren't searched, and may be easier or end lower. These products too may lie lower once they have moved further apart. The top is the path's highest saddle, and the barrier counts from the lowest minimum found before it, which is usually the intact molecule near the bond or bound to M. Its way through the film to that minimum isn't included, and may be the slower step. The potential also proposed other forms of the molecule and of the products near the path's two ends, and the ways between those and the path weren't followed. The energy of reaction is that of the products' lowest form found. Where the film relaxed lower once the gas was taken away, energies count from that. Rates are for one bond, by harmonic transition-state theory, with no tunnelling or back reaction. Only the molecule, M, X and X's own H vibrate, none more softly than 60 cm⁻¹. A prefactor goes with the barrier as given, and so holds the zero-point term. The rate at 1 bar is the rate once there times the chance that a molecule is there, in equilibrium with an ideal gas, and free energies have each gas at 1 bar. The film needn't last at these temperatures.", "search": "The cells have 648 such bonds. The potential searched 24 at random, and 24 more whose tops or products were their cell's lowest in a quicker look at the rest. At the random ones it found other bonds reacting too or instead at 16, products that didn't last at 3, the molecule falling apart once it was put there at 2, the molecule splitting at another bond first at 2 and a saddle at 1. Those counts aren't DFT's.", "summary_eV": {"the lowest top over the free gas": {"note": "Of the 5 bonds studied, the molecule falls apart with no barrier once it's put there at 4. The lowest start with no barrier lies about 0.8 eV under the free gas, in r²SCAN+rVV10."}, "the barrier at the bond with the lowest top": {"note": "Of the 5 bonds studied, the molecule falls apart with no barrier once it's put there at 4."}, "the lowest energy of reaction": {"r²SCAN+rVV10": -2.32, "r²SCAN": -2.12, "rev-vdW-DF2": -1.83, "PBE0-D3(BJ)": -2.43, "note": "M and X stay bonded."}, "a typical top over the free gas": {"note": "Of the 2 typical bonds studied, the molecule falls apart with no barrier once it's put there at 2."}, "a typical barrier": {"note": "None is given at a metal, where it would mostly measure dragging a bound molecule from another cation to a crowded bond."}, "a typical energy of reaction": {"r²SCAN": 1.13, "rev-vdW-DF2": 1.15, "PBE0-D3(BJ)": 0.82, "note": "It's over 2 bonds. The potential found a path of this reaction's own at only 3 of 24 random bonds. M and X stay bonded at 2 of them."}}, "methods_agree_on": {"the sign of the lowest energy of reaction": true, "the sign of a typical energy of reaction": true, "the order of their energies of reaction": true}, "bonds": [{"cell": 1, "atoms_M_and_X": [10, 105], "chosen_for": "being typical", "outcome": "Once put beside the bond, the molecule falls apart with no barrier. It was let go from a structure that the potential had relaxed with the molecule held together, which is no minimum, and which r²SCAN+rVV10 at 400 eV puts about 1.8 eV over the free gas. M and X stay bonded in the products.", "over_the_free_gas_and_the_bare_film_eV": {"products": {"r²SCAN+rVV10": -0.06, "r²SCAN": 0.14, "rev-vdW-DF2": 0.3, "PBE0-D3(BJ)": -0.19}}, "r²SCAN+rVV10": {"zero-point_energies_to_add_eV": {"products": 0.14}, "bare_film": {"M's_neighbours_Å": "N 1.87, N 1.88, N 1.89, N 1.91", "X's_neighbours_Å": "Al 1.78, Al 1.80, Al 1.87", "angles_at_X_from_M_degrees": [110, 114], "distances_Å": {"M–X": 1.87}, "Bader_charges": {"M": 2.41, "X": -2.34}, "gap_at_Γ_eV": {"r²SCAN+rVV10": 2.92, "PBE0-D3(BJ)": 4.45}}, "products": {"distances_Å": {"M–X": 1.99, "M–Y": 1.86, "Y–H": 2.18, "X–H": 1.03}, "Bader_charges": {"M": 2.45, "X": -1.97, "Y": -1.54, "H": 0.33}, "Y's_neighbours_Å": "H 0.98, Al 1.86, Al 1.89, Al 2.19", "other_bonds_changed": {"made": {"Al–O(Y)": 2, "Al–N": 2}}, "gap_at_Γ_eV": {"r²SCAN+rVV10": 3.03, "PBE0-D3(BJ)": 4.54}}, "atoms_about_M_in_the_products_Å": "Al(M) 0.00 0.00 0.00; O(Y) -1.36 -1.14 -0.57; N 1.57 1.05 0.18; N 1.22 -1.44 -0.43; N(X) -0.86 1.16 -1.37; N -0.95 -0.26 1.86; H -2.06 -0.67 -1.07; H(H) -1.53 0.58 -1.90; Al 2.62 -0.24 -0.79; Al -2.26 -1.55 1.05; Al 0.22 1.68 -2.71; N -2.26 2.16 0.89; Al -1.97 2.54 -0.83; Al -2.04 -2.64 -2.02; N 0.68 0.30 -3.88; N -3.84 -0.49 0.81; N 1.12 3.21 -2.06; N -2.44 -3.26 -0.12; N -3.22 -1.15 -2.40; N -2.95 3.04 -2.31; Al -3.08 -0.25 -3.96", "rates": {"25 °C": {"free_energy_of_reaction_eV": 0.54}, "400 °C": {"free_energy_of_reaction_eV": 1.21}, "900 °C": {"free_energy_of_reaction_eV": 2.07}}}}, {"cell": 1, "atoms_M_and_X": [12, 69], "chosen_for": "low products", "outcome": "Once put beside the bond, the molecule falls apart with no barrier. It was let go from a structure that the potential had relaxed with the molecule held together, which is no minimum, and which r²SCAN+rVV10 at 400 eV puts about 0.4 eV over the free gas. The products' lowest form is 0.20 eV under the path's own end. M and X stay bonded in the products.", "over_the_free_gas_and_the_bare_film_eV": {"products": {"r²SCAN+rVV10": -2.32, "r²SCAN": -2.12, "rev-vdW-DF2": -1.83, "PBE0-D3(BJ)": -2.43}}, "r²SCAN+rVV10": {"zero-point_energies_to_add_eV": {"products": 0.16}, "bare_film": {"M's_neighbours_Å": "N 1.86, N 1.94, N 1.95, N 2.09", "X's_neighbours_Å": "Al 1.86, Al 1.93, Al 2.03, Al 2.40", "angles_at_X_from_M_degrees": [94, 101, 139], "distances_Å": {"M–X": 1.86}, "Bader_charges": {"M": 2.39, "X": -2.36}, "gap_at_Γ_eV": {"r²SCAN+rVV10": 2.92, "PBE0-D3(BJ)": 4.45}}, "products": {"distances_Å": {"M–X": 1.96, "M–Y": 1.93, "Y–H": 3.44, "X–H": 1.03}, "Bader_charges": {"M": 2.43, "X": -2.0, "Y": -1.59, "H": 0.36}, "Y's_neighbours_Å": "H 0.99, Al 1.85, Al 1.93, Al 1.98", "other_bonds_changed": {"made": {"Al–O(Y)": 2}}, "gap_at_Γ_eV": {"r²SCAN+rVV10": 3.12, "PBE0-D3(BJ)": 4.66}}, "atoms_about_M_in_the_products_Å": "Al(M) 0.00 0.00 0.00; O(Y) 1.71 -0.84 -0.30; N(X) -0.13 0.42 -1.91; N -0.18 -1.61 1.19; N -2.01 -0.03 0.16; N 1.27 1.39 0.87; H(H) -1.14 0.22 -1.91; H 1.62 -1.83 -0.32; Al -1.75 -0.87 1.85; Al 2.52 0.09 1.25; Al -0.42 2.34 -2.15; Al -2.90 -1.18 -1.05; Al 3.07 -0.14 -1.33; Al 0.21 -0.52 -3.62; N 1.20 -3.57 -0.61; N 4.03 0.13 0.23; N -2.19 2.57 -2.50; N -3.25 -0.41 -2.73; Al 1.97 -3.03 -2.28; N 3.34 -1.74 -2.31; Al -2.62 1.12 -3.55; N -1.19 0.41 -4.61", "rates": {"25 °C": {"free_energy_of_reaction_eV": -1.69}, "400 °C": {"free_energy_of_reaction_eV": -1.0}, "900 °C": {"free_energy_of_reaction_eV": -0.1}}}}, {"cell": 1, "atoms_M_and_X": [45, 63], "chosen_for": "being typical", "no_result": "r²SCAN+rVV10 gave no result here. The products fell back."}, {"cell": 2, "atoms_M_and_X": [2, 93], "chosen_for": "being typical", "outcome": "Once put beside the bond, the molecule falls apart with no barrier. It was let go from a structure that the potential had relaxed with the molecule held together, which is no minimum, and which r²SCAN+rVV10 at 400 eV puts about 4.9 eV over the free gas. M and X stay bonded in the products.", "over_the_free_gas_and_the_bare_film_eV": {"products": {"r²SCAN+rVV10": 1.86, "r²SCAN": 2.11, "rev-vdW-DF2": 2.01, "PBE0-D3(BJ)": 1.84}}, "r²SCAN+rVV10": {"zero-point_energies_to_add_eV": {"products": 0.15}, "bare_film": {"M's_neighbours_Å": "N 1.83, N 1.91, N 1.92, N 2.10", "X's_neighbours_Å": "Al 1.83, Al 1.87, Al 1.91, Al 1.91", "angles_at_X_from_M_degrees": [104, 108, 114], "distances_Å": {"M–X": 1.83}, "Bader_charges": {"M": 2.39, "X": -2.4}, "gap_at_Γ_eV": {"r²SCAN+rVV10": 2.69, "PBE0-D3(BJ)": 4.21}}, "products": {"distances_Å": {"M–X": 1.87, "M–Y": 1.77, "Y–H": 2.34, "X–H": 1.02}, "Bader_charges": {"M": 2.44, "X": -2.0, "Y": -1.59, "H": 0.34}, "Y's_neighbours_Å": "H 1.02, Al 1.77, Al 1.94, Al 1.94", "other_bonds_changed": {"made": {"Al–O(Y)": 2, "Al–N": 2}, "parted": {"Al–N": 2, "Al–N(X)": 1}}, "gap_at_Γ_eV": {"r²SCAN+rVV10": 2.4, "PBE0-D3(BJ)": 3.93}}, "atoms_about_M_in_the_products_Å": "Al(M) 0.00 0.00 0.00; O(Y) 0.12 -0.28 1.74; N(X) -1.27 -1.36 -0.18; N 1.79 -0.51 -0.26; N -0.03 1.16 -1.52; H(H) -1.31 -1.83 0.73; H 1.04 -0.54 2.10; N -1.11 1.99 0.95; Al 1.67 0.34 -1.88; Al -1.69 1.97 -0.90; Al 2.64 0.57 1.13; Al -1.19 0.11 -2.69; N 1.62 2.09 1.45; Al -2.99 -0.57 -0.14; Al 0.15 1.41 2.71; N -2.73 0.57 -1.58; Al -0.73 -2.92 -1.22; N -0.42 -1.61 -2.80; Al -0.71 -1.62 2.86; N 2.56 -0.52 2.89; N 0.61 -2.93 2.59; N -0.25 -0.19 4.03; N -2.37 -2.41 2.43; Al -0.03 -4.15 1.22; N -1.65 -4.18 0.13; N -4.16 -2.03 -0.25; Al -3.19 -3.41 0.88", "rates": {"25 °C": {"free_energy_of_reaction_eV": 2.47}, "400 °C": {"free_energy_of_reaction_eV": 3.16}, "900 °C": {"free_energy_of_reaction_eV": 4.05}}}}, {"cell": 2, "atoms_M_and_X": [8, 85], "chosen_for": "a low top", "outcome": "Once put beside the bond, the molecule falls apart with no barrier. It was let go from a structure that the potential had relaxed with the molecule held together, which is no minimum, and which r²SCAN+rVV10 at 400 eV puts about 0.8 eV under the free gas. M and X stay bonded in the products.", "over_the_free_gas_and_the_bare_film_eV": {"products": {"r²SCAN+rVV10": -1.63, "r²SCAN": -1.36, "rev-vdW-DF2": -1.49, "PBE0-D3(BJ)": -1.61}}, "r²SCAN+rVV10": {"zero-point_energies_to_add_eV": {"products": 0.1}, "bare_film": {"M's_neighbours_Å": "N 1.81, N 1.85, N 1.86, N 1.97", "X's_neighbours_Å": "Al 1.85, Al 1.86, Al 1.90, Al 1.91", "angles_at_X_from_M_degrees": [86, 107, 162], "distances_Å": {"M–X": 1.86}, "Bader_charges": {"M": 2.39, "X": -2.41}, "gap_at_Γ_eV": {"r²SCAN+rVV10": 2.69, "PBE0-D3(BJ)": 4.21}}, "products": {"distances_Å": {"M–X": 1.99, "M–Y": 2.02, "Y–H": 2.07, "X–H": 1.05}, "Bader_charges": {"M": 2.43, "X": -2.16, "Y": -1.51, "H": 0.44}, "Y's_neighbours_Å": "H 0.98, Al 1.89, Al 2.02", "other_bonds_changed": {"made": {"Al–O(Y)": 1}, "parted": {"Al–N": 1}}, "gap_at_Γ_eV": {"r²SCAN+rVV10": 2.79, "PBE0-D3(BJ)": 4.29}}, "atoms_about_M_in_the_products_Å": "Al(M) 0.00 0.00 0.00; N 1.27 1.18 -0.58; N -1.38 1.23 0.10; N(X) -0.59 -1.84 0.48; O(Y) -0.51 -0.77 -1.80; H(H) -1.42 -1.57 -0.11; N 0.16 0.16 2.11; H -0.57 -0.02 -2.41; Al -1.49 1.06 1.89; Al -0.87 -1.32 2.22; Al -0.17 2.73 -0.25; Al -2.80 0.60 -0.83; Al 1.21 -2.80 0.52; N -2.60 -0.58 2.32; N -3.39 -1.15 -0.54; Al -1.29 -2.32 -2.55; N -2.65 0.97 -2.68; Al -1.41 -3.63 0.40; Al 1.66 -2.15 -2.94; N -1.17 -3.85 -1.44; Al -3.70 -1.80 1.15; N 0.12 -4.17 1.33; N 0.00 -2.45 -3.88; N -3.08 -3.62 1.28", "rates": {"25 °C": {"free_energy_of_reaction_eV": -1.08}, "400 °C": {"free_energy_of_reaction_eV": -0.43}, "900 °C": {"free_energy_of_reaction_eV": 0.38}}}}, {"cell": 2, "atoms_M_and_X": [40, 107], "chosen_for": "a low top", "outcome": "The path has one saddle. The products' lowest form is 0.24 eV under the path's own end.", "over_the_free_gas_and_the_bare_film_eV": {"before the top": {"r²SCAN+rVV10": 0.04, "r²SCAN": 0.3, "rev-vdW-DF2": 0.18, "PBE0-D3(BJ)": -0.03}, "top": {"r²SCAN+rVV10": 0.18, "r²SCAN": 0.44, "rev-vdW-DF2": 0.33, "PBE0-D3(BJ)": 0.11}, "products": {"r²SCAN+rVV10": -1.12, "r²SCAN": -0.9, "rev-vdW-DF2": -0.76, "PBE0-D3(BJ)": -1.22}}, "barrier_eV": {"r²SCAN+rVV10": 0.14, "r²SCAN": 0.14, "rev-vdW-DF2": 0.15, "PBE0-D3(BJ)": 0.14}, "r²SCAN+rVV10": {"zero-point_energies_to_add_eV": {"before the top": 0.12, "top": 0.09, "products": 0.17}, "top's_imaginary_wavenumber_with_the_rest_of_the_film_held_per_cm": 219, "bare_film": {"M's_neighbours_Å": "N 1.83, N 1.92, N 2.00, N 2.04", "X's_neighbours_Å": "Al 1.86, Al 1.88, Al 2.04, Al 2.06", "angles_at_X_from_M_degrees": [87, 114, 116], "distances_Å": {"M–X": 2.04}, "Bader_charges": {"M": 2.39, "X": -2.38}, "gap_at_Γ_eV": {"r²SCAN+rVV10": 2.69, "PBE0-D3(BJ)": 4.21}}, "before the top": {"distances_Å": {"M–X": 2.05, "M–Y": 1.93, "Y–H": 1.0, "X–H": 2.65}, "Bader_charges": {"M": 2.43, "X": -2.37, "Y": -1.45, "H": 0.63}, "Y's_neighbours_Å": "H 1.00, H 1.01, Al 1.93", "gap_at_Γ_eV": {"r²SCAN+rVV10": 2.81, "PBE0-D3(BJ)": 4.32}}, "top": {"distances_Å": {"M–X": 2.17, "M–Y": 1.94, "Y–H": 0.98, "X–H": 1.97}, "Bader_charges": {"M": 2.43, "X": -2.34, "Y": -1.4, "H": 0.61}, "gap_at_Γ_eV": {"r²SCAN+rVV10": 2.78, "PBE0-D3(BJ)": 4.29}}, "products": {"distances_Å": {"M–X": 2.97, "M–Y": 1.81, "Y–H": 2.24, "X–H": 1.02}, "Bader_charges": {"M": 2.4, "X": -2.0, "Y": -1.52, "H": 0.35}, "Y's_neighbours_Å": "H 0.98, Al 1.81, Al 1.94", "other_bonds_changed": {"made": {"Al–O(Y)": 1}}, "gap_at_Γ_eV": {"r²SCAN+rVV10": 2.87, "PBE0-D3(BJ)": 4.38}}, "atoms_about_M_at_the_top_Å": "Al(M) 0.00 0.00 0.00; N -0.63 -1.71 -0.23; N -0.38 1.61 -0.98; O(Y) 1.31 0.72 1.24; N -1.27 0.69 1.56; N(X) 1.86 -0.09 -1.11; H(H) 2.09 0.77 0.65; H 1.09 1.69 1.47; Al -0.97 2.37 0.70; Al 1.34 1.56 -1.75; Al -0.94 -1.94 -2.08; Al -0.55 -0.31 3.01; N 2.10 -2.40 0.52; Al 1.88 -1.25 -2.53; Al 3.37 -0.97 0.09; N 0.57 3.22 1.66; N 1.21 -1.24 3.36; N 2.44 2.92 -1.08; Al 2.25 3.54 0.65; N 3.83 -0.36 1.90; Al 0.44 2.47 3.50; Al 2.73 -0.05 3.41; N 4.66 0.56 -0.53; N 2.07 1.60 3.98; N 3.68 2.71 1.65; N 3.70 -1.62 -2.82; Al 4.72 1.18 1.28; Al 4.58 -0.08 -2.35", "rates": {"25 °C": {"log10_prefactor_per_s": 13.2, "log10_rate_once_there_per_s": 10.9, "log10_rate_at_1_bar_per_s": 0.5, "its_range_over_the_methods": [-3.9, 1.7], "free_energy_of_reaction_eV": -0.49}, "400 °C": {"log10_prefactor_per_s": 13.2, "log10_rate_once_there_per_s": 12.2, "log10_rate_at_1_bar_per_s": 2.6, "its_range_over_the_methods": [0.7, 3.1], "free_energy_of_reaction_eV": 0.19}, "900 °C": {"log10_prefactor_per_s": 13.2, "log10_rate_once_there_per_s": 12.6, "log10_rate_at_1_bar_per_s": 3.5, "its_range_over_the_methods": [2.4, 3.8], "free_energy_of_reaction_eV": 1.06}}}}], "run_times": ["r²SCAN+rVV10 relaxation of the film alone, in VASP, 3 runs (108 atoms): 117 to 207 s each on 16 vCPUs (Intel Xeon).", "a search for the reaction's paths with the learned potential PET-MAD and D3(BJ), 3 runs (111 atoms): 4,875 to 7,487 s each on 8 vCPUs (AMD EPYC, Intel Xeon).", "r²SCAN+rVV10 search for the saddle and its two sides, in VASP, with the learned potential PET-MAD choosing the steps, 6 runs (111 atoms): 297 to 5,726 s each on 16 vCPUs (AMD EPYC, Intel Xeon).", "r²SCAN+rVV10 relaxation of the products, in VASP, with the learned potential PET-MAD choosing the steps, 6 runs (111 atoms): 119 to 562 s each on 16 vCPUs (AMD EPYC, Intel Xeon).", "single points in r²SCAN+rVV10, then rev-vdW-DF2, then r²SCAN, then PBE0-D3(BJ), in VASP, 10 runs (3 to 111 atoms): 158 to 1,256 s each on 16 vCPUs (AMD EPYC, Intel Xeon).", "r²SCAN+rVV10 vibrations of the reacting atoms, by finite differences, in VASP, 12 runs (108 to 111 atoms): 400 to 1,845 s each on 16 vCPUs (AMD EPYC, Intel Xeon).", "r²SCAN+rVV10 single points with no spin, opposed spins and as a triplet, in VASP, 6 runs (111 atoms): 430 to 726 s each on 16 vCPUs (AMD EPYC, Intel Xeon).", "r²SCAN+rVV10 relaxation of the film once the gas is taken out, in VASP, with the learned potential PET-MAD choosing the steps, 5 runs (108 atoms): 219 to 500 s each on 16 vCPUs (AMD EPYC, Intel Xeon).", "r²SCAN+rVV10 relaxation and vibrations of the free gas, in VASP (3 atoms): 507 s on 16 vCPUs (Intel Xeon)."]}